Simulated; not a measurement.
{"formula": "K4Fe2O5", "space_group": "P2_1/c", "property": "lattice thermal conductivity", "of": {"temperature_K": 600}, "method": {"name": "the phonons' Boltzmann equation with three-phonon, four-phonon and isotope scattering but none by spins, and wave-like tunnelling between branches, on forces from r²SCAN+U", "program": "The DFT code, phono3py 4.13 and FourPhonon 1.3, with our own scripts for the force constants", "known_error": "In our tests near 300 K, some in PBEsol, crystals that were too anharmonic for this method or had imaginary modes came out at 0.3 to 4 times the measured value."}, "notes": ["The crystal is taken as perfectly ordered, and any mixing of its elements on one kind of site, as in a solid solution, would usually lower the conductivity, and greatly if their masses differ widely.", "The forces are those of the antiferromagnetic state that was calculated, at 0 K. Heat that the spins carry is left out, and so is their scattering of phonons. That scattering would lower the lattice's part, above all where the spins are disordered. In our test at 300 K, MnF₂, MnO and MnTe, and NiO and Fe₂O₃ with a U, came out at 0.7 to 1.4 times their measured conductivities, but Cr₂O₃ at 3.4 times.", "An element's sites are numbered in the order in which the structure lists them.", "Wavevectors q are in the reciprocal axes of the conventional cell.", "The remaining notes are on the crystal's structure and ground state.", "In our tests on oxides, the gap in r²SCAN with a U missed measured ones by 0.5 eV on average, and was about as often too wide as too narrow.", "r²SCAN+U can choose the wrong magnetic order, or give one to a crystal that really has none."], "caution": "Some of these results are doubtful; see the notes after them.", "structure": {"cell": {"a": 6.401, "b": 5.923, "c": 9.972, "beta": 103.51}, "sites": [["K", "4e", 0.2332, 0.1213, 0.4836], ["K", "4e", 0.4043, 0.5913, 0.6629], ["Fe", "4e", 0.0932, 0.6135, 0.3449], ["O", "2a", 0, 0, 0], ["O", "4e", 0.0996, 0.1455, 0.7301], ["O", "4e", 0.3633, 0.7341, 0.403]], "relaxed_in": "r²SCAN+U (U = 2.5 eV on Fe)", "starting_structure": "a calculated one from the Materials Project"}, "values": {"conductivity_W_per_m_K": null}, "ground_state": {"method": "r²SCAN+U", "program": "dft", "energy_above_hull_meV_per_atom": 0, "magnetic_order": "antiferromagnetic"}, "notes_on_the_results": {"notes": ["The conductivity isn't settled, since in displacements as large as thermal motion's at 600 K the cubic forces are 30.6% of the harmonic ones, and we trust force constants of the lattice at rest only up to 30%. Its phonons' widths are on average 7.9% of their frequencies. The fitted force constants give no imaginary phonon.", "The solution itself came to 1.20 W/(m K), as a mean over directions. That and the figures below may be far off, and count as no values. In our tests, crystals that were too anharmonic mostly came out at 0.4 to 0.9 times their measured conductivities, but CuI at 4 times. The force constants were fitted to the forces in 70 randomly displaced supercells, with Born charges found by perturbation theory with PBEsol+U, on the crystal as relaxed in that, with a U of 3.5 eV on Fe.", "By direction, the solution came to 1.08 W/(m K) along a, 1.35 along b and 1.23 along c, and its principal values are 0.95, 1.30 and 1.35. The lowest lies 25° from the normal to b and c.", "The heat capacity is 2.37 MJ/(m³ K). In displacements as large as classical thermal motion's, the cubic forces are 31% of the harmonic ones. The strongest bonds set that figure, which says little of a loosely held atom. Over all the modes, most of which carry little heat, the phonons' widths are on average 7.9% of their frequencies. Four-phonon collisions make 22% of the scattering of those that carry the heat.", "Half of the heat is carried by phonons below 48 cm⁻¹, and nine tenths below 207, in a spectrum that reaches 709 and whose widest gap runs from 428 to 561. Half is carried by free paths of over 6.4 nm, in modes that hold 0.60% of the heat capacity. Half is carried by phonons that are faster than 2.5 km/s, and half by those that live longer than 2.4 ps. These medians follow whichever modes still carry the heat, so more scattering can raise them.", "By frequency, in steps of 50 cm⁻¹ from zero, the shares of the heat are 51, 24, 8, 6, 2, 1 and 2%, with 5% above 350. By branch, counted from the lowest at each wavevector, the first 6 carry 18, 27, 19, 2, 2 and 2%, and the other 60 together 29%.", "These are the 8 modes with the largest shares of the heat on this mesh of 315 wavevectors, each with its number of equivalent wavevectors, its frequency, speed and lifetime, and their joint share: branch 3 at q = (0, 1/9, 0), ×2, 34 cm⁻¹, 5.1 km/s, 8.1 ps, 3.7%; branch 3 at q = (0, 0, 1/5), ×2, 38 cm⁻¹, 5.5 km/s, 5.7 ps, 3.4%; branch 2 at q = (1/7, 1/9, 0), ×4, 32 cm⁻¹, 3.1 km/s, 9.9 ps, 3.3%; branch 2 at q = (0, 1/9, 0), ×2, 21 cm⁻¹, 3.3 km/s, 16 ps, 3.0%; branch 2 at q = (0, 0, 1/5), ×2, 23 cm⁻¹, 3.3 km/s, 11 ps, 2.4%; branch 2 at q = (1/7, 1/9, −1/5), ×4, 35 cm⁻¹, 2.9 km/s, 8.4 ps, 2.4%; branch 3 at q = (1/7, 0, −1/5), ×2, 51 cm⁻¹, 5.3 km/s, 4.0 ps, 2.4%; branch 3 at q = (1/7, 0, 0), ×2, 36 cm⁻¹, 4.8 km/s, 4.3 ps, 2.2%. The modes nearest Γ also stand for the longer waves that the mesh misses, so their shares, and those of the lowest frequencies, depend on the mesh. The four-phonon rates are sampled at random, so the lifetime and share of a mode that is scattered mostly that way can be far off.", "It would be 17% higher without four-phonon scattering, the same with one isotope of each element, and the same by relaxation times, which treat every collision as resisting the flow. Tunnelling between modes gives 46% of it, or 0.55 W/(m K), which is left out of the shares of the heat above. Our own correction for the longest sound waves, which phono3py's mesh samples poorly, gives 9% of the conductivity. In grains of 100 nm, whose walls scatter every phonon, it is 1.12 W/(m K), or 93% as much. That includes 0.55 W/(m K) of tunnelling, which was calculated again with the walls' scattering added to the modes' widths. Of the heat in those grains, tunnelling aside, half is carried below 52 cm⁻¹ and nine tenths below 222, and the lowest three branches carry 59%. With tunnelling, the conductivity within such a grain is 1.01 W/(m K) along a, 1.26 along b and 1.15 along c. Tunnelling isn't calculated again for the mean values without four-phonon scattering and with one isotope of each element, but is held at 0.55 W/(m K).", "By the fitted force constants, the lowest optical mode at Γ is 59 cm⁻¹, moving the atoms mostly along a, with 74% of its kinetic energy on K (54% on K2 and 20% on K1), 13% on Fe and 13% on O; and the lowest mode of the waves that double the cell, at q = (1/2, 0, 0), is 41 cm⁻¹, with 56% of its kinetic energy on K (34% on K2 and 22% on K1), 23% on O (11% on O2 and 10% on O1) and 21% on Fe. A mode can be low because its atoms are heavy, so these shares needn't show which atom is held most loosely.", "At 600 K its phonons are strongly damped. Heat then also shifts their frequencies, which is left out, and can change the value by a third or more.", "A separate calculation of its harmonic spectrum, by frozen waves, found no imaginary mode at its own wavevectors.", "The remaining notes are on the crystal's structure and ground state.", "Learned potentials relaxed some other structures of this formula and put them higher, and DFT didn't calculate them, so one may still be lower."]}, "run_times": {"this_property": ["Drawing of randomly displaced supercells: 2 s on 4 vCPUs (AMD EPYC).", "r²SCAN+U single point, 74 runs (spin-polarised): from 14 s (66 atoms, 4 k-points) to 72 s (66 atoms, 2×2×2 k-mesh) on 16 vCPUs (AMD EPYC), summing to 38 min.", "PBEsol+U single point (22 atoms, 24 k-points, spin-polarised): 28 s on 4 vCPUs (AMD EPYC).", "PBEsol+U single point (22 atoms, 120 k-points, spin-polarised): 29 s on 16 vCPUs (AMD EPYC).", "PBEsol+U relaxation (22 atoms, 24 k-points, spin-polarised, 5 steps): 17 s on 16 vCPUs (AMD EPYC).", "PBEsol+U single point with band energies, 2 runs (22 atoms, 120 k-points, spin-polarised): 43 s (bands at 32 k-points) and 57 s (bands at 77 k-points) on 16 vCPUs (AMD EPYC).", "PBEsol+U DFPT permittivity and Born charges with their ground state (22 atoms, 48 k-points, further k-points of its own for the field's response, spin-polarised): 65 s on 16 vCPUs (AMD EPYC).", "phono3py and FourPhonon, phonon Boltzmann transport with three-phonon scattering and randomly sampled four-phonon processes, after a fit of force constants to given forces (22 atoms, 315 three-phonon q-points): 6.8 min on 16 vCPUs (Intel Xeon).", "Together these used 13 vCPU-hours."]}}